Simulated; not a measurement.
{"formula": "GdPd2Ge2", "space_group": "I4/mmm", "property": "surface energy and work function", "of": {"face": "(1 0 1)", "terminations": ["Pd, with Ge at 0.51 Å beneath it as cut", "Gd, with Pd at 0.98 Å beneath it as cut"]}, "method": {"name": "r²SCAN on a slab", "program": "dft", "known_error": "In our r²SCAN tests on four faces of Fe and Ni, work functions were 0.25 to 1.0 eV too low, and Fe's mean surface energy matched measurement; other magnets' are untested."}, "notes": ["The slab was started in the crystal's magnetic order, and no other was tried at the face.", "The surface stress is rough: in our test on one face of a metal, it went from 0.8 to 1.9 N/m with the mesh and the thickness.", "The moments are sizes, for each element's outermost atoms, however deep those lie. Each is within a sphere whose radius is about 0.4 of its atom's shortest bond, so a change in that bond at the face changes the value by that alone.", "The cut breaks 17.1 Gd–Ge (3.25 Å), 17.1 Gd–Pd (3.31 Å), 8.5 Pd–Ge (2.50 Å) and 8.5 Pd–Pd (3.01 Å) bonds per nm², for the two new faces together.", "The slab's two sides differ, so its energy and stress are their means, and any pair of numbers is in the order of the terminations.", "The slab is bare and stoichiometric. A learned potential (PET-OMat, with Tb for Gd) chose its cut and starting positions, from which r²SCAN relaxed it, with its middle held. A reconstruction may have been missed, and no other thickness was tried.", "The remaining notes are on the crystal's structure and ground state.", "r²SCAN can choose the wrong magnetic order in a metal."], "structure": {"cell": {"a": 4.258, "c": 10.14}, "sites": [["Gd", "2a", 0, 0, 0], ["Pd", "4d", 0, 0.5, 0.25], ["Ge", "4e", 0, 0, 0.3799]], "relaxed_in": "r²SCAN", "starting_structure": "a calculated one from the Materials Project", "slab": {"atoms": 20, "thickness_A": 15.7, "surface_cell": {"a": 4.26, "b": 5.9, "gamma": 111.2}}}, "values": {"mean_surface_energy_J_per_m2": 1.34, "work_function_eV": [4.81, 2.65], "mean_tensile_surface_stress_averaged_over_directions_N_per_m": 0.8, "outer_atoms_move_out_from_slab_middle_A": [{"Pd": -0.34}, {"Gd": -0.4}], "moment_within_spheres_of_topmost_atoms_μB": [{"Gd": 7.08}, {"Gd": 7.12}], "their_moment_within_spheres_in_the_crystal_μB": [{"Gd": 7.13}, {"Gd": 7.13}]}, "ground_state": {"method": "r²SCAN", "program": "dft", "energy_above_hull_meV_per_atom": 0, "magnetic_order": "antiferromagnetic"}, "notes_on_the_results": {"notes": ["Another cut of this face gives 1.32 J/m²."]}, "run_times": {"this_property": ["The learned potential PET-OMat, first guess at the structure, which DFT may not use (10 atoms): 7 s on 4 vCPUs (Intel Xeon).", "The learned potential PET-OMat, screening and relaxations of candidate slabs, 3 runs (at most 96 atoms): from 43 s (1 face) to 2.9 min (12 faces) on 16 vCPUs (AMD EPYC), summing to 4.9 min.", "r²SCAN relaxation in a fixed cell, 5 runs (spin-polarised, cell with vacuum): from 73 s (30 atoms, 45 k-points, 4 steps) to 8.6 min (60 atoms, 27 k-points, 7 steps) on 16 vCPUs (AMD EPYC), summing to 16 min.", "r²SCAN single point, 10 runs (spin-polarised): from 25 s (10 atoms, 1,183 k-points) to 7.0 min (60 atoms, 52 k-points, cell with vacuum) on 16 vCPUs (AMD EPYC), summing to 23 min.", "Together these used 12 vCPU-hours.", "These runs were for 5 cuts of its faces together."]}}